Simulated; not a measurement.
{"material": "amorphous Sb₂₄Ge₈S₆₈", "nominal_atomic_percent": {"Ge": 8.0, "S": 68.0, "Sb": 24.0}, "how_its_cells_were_made": "A learned potential (a NEP) cooled 6 melts of about 100 atoms (starting temperature 1200 K) at 0.7 K/ps, under 0.3 GPa, and another, PET-MAD, annealed them. VASP, in r²SCAN+rVV10 without spin, then relaxed each glass's atoms and volume at 0 K. The melts were cooled under a load, which was chosen to bring six trial glasses near their measured densities. So fast a quench leaves more disorder than a real glass has, and the composition may really crystallise or unmix.", "cell": "Number 5 of 6. One cell's values scatter about the glass's.", "atoms_in_the_cell": {"Ge": 8, "S": 68, "Sb": 24}, "structure": {"method": "A learned potential's quench, last relaxed in r²SCAN+rVV10 by our DFT code.", "cubic_cell_side_angstrom": 14.069, "positions_angstrom": {"Ge": [[6.2, 13.1, 4.78], [4.05, 5.11, 10.18], [1.26, 1.12, 5.33], [9.7, 14.04, 5.24], [9.68, 7.86, 1.98], [10.34, 7.35, 10.11], [9.49, 12.4, 9.67], [7.48, 5.39, 9.65]], "S": [[7.31, 5.56, 11.83], [3.79, 6.19, 2.4], [2.09, 0.75, 3.29], [2.32, 4.08, 9.25], [3.46, 7.11, 10.91], [6.57, 0.37, 3.08], [6.76, 3.87, 2.08], [11.98, 8.55, 9.12], [8.87, 6.23, 0.68], [9.52, 9.62, 0.66], [5.82, 11.75, 13.31], [10.54, 0.07, 8.82], [1.18, 1.85, 12.08], [9.1, 10.84, 8.17], [11.01, 11.75, 11.17], [9.98, 6.37, 5.54], [13.09, 8.46, 0.64], [6.13, 10.91, 4.71], [8.48, 0.01, 0.16], [2.55, 2.66, 6.28], [11.02, 5.31, 10.59], [2.06, 5.16, 13.57], [12.15, 10.62, 3.43], [11.09, 7.96, 6.05], [9.93, 13.6, 3.09], [10.0, 2.34, 5.38], [11.51, 13.09, 6.03], [5.53, 5.49, 8.51], [2.02, 13.2, 0.29], [6.85, 4.9, 5.08], [3.0, 10.76, 11.23], [12.42, 2.66, 8.51], [13.04, 4.02, 0.02], [8.56, 3.15, 2.66], [2.6, 8.77, 0.02], [13.94, 11.02, 12.84], [5.19, 7.59, 5.36], [12.73, 0.31, 0.41], [13.77, 11.68, 8.92], [11.02, 5.47, 3.93], [11.58, 2.19, 11.58], [7.69, 13.24, 10.78], [13.46, 3.49, 6.92], [8.36, 3.44, 8.97], [6.46, 9.69, 10.7], [4.29, 13.62, 5.77], [8.61, 7.11, 8.67], [1.1, 3.91, 2.85], [7.17, 5.6, 3.29], [4.73, 3.51, 11.56], [8.63, 8.64, 3.81], [0.85, 13.12, 5.97], [1.3, 0.94, 8.98], [7.77, 13.8, 6.3], [5.35, 11.99, 8.45], [11.65, 7.0, 2.75], [0.73, 8.28, 3.83], [10.1, 8.51, 11.93], [2.84, 10.4, 6.15], [5.2, 1.47, 8.74], [1.68, 7.27, 7.06], [13.34, 2.27, 5.27], [12.45, 7.34, 7.55], [5.86, 8.8, 1.65], [3.91, 2.37, 0.79], [6.87, 1.19, 13.79], [4.13, 0.02, 11.6], [8.15, 2.73, 4.66]], "Sb": [[1.4, 6.06, 1.72], [10.56, 4.39, 8.33], [0.62, 9.27, 6.1], [3.28, 1.96, 10.17], [0.12, 10.06, 2.16], [4.06, 8.49, 3.35], [3.31, 2.93, 3.15], [1.82, 12.74, 8.24], [4.89, 1.85, 6.36], [8.24, 12.03, 12.85], [0.98, 1.39, 0.5], [3.89, 6.77, 13.33], [11.31, 2.24, 14.03], [1.58, 12.66, 11.98], [5.02, 0.12, 1.05], [12.31, 13.05, 3.67], [7.49, 10.41, 2.54], [0.49, 8.69, 12.75], [6.78, 9.98, 8.3], [8.0, 7.82, 13.07], [12.53, 13.47, 10.19], [3.84, 8.45, 7.25], [5.17, 11.81, 10.89], [13.59, 3.68, 11.7]]}}, "density": {"method": "The volume that VASP's r²SCAN+rVV10 gave after the learned potential's quench.", "known_error": "It was about 4% under the measured density in 32 chalcogenide glasses and films.", "g_per_cm3": 3.39}, "thermal_conductivity": {"method": "Calculated by the harmonic theory of Allen and Feldman, in r²SCAN+rVV10 without spin, by our plane-wave PAW DFT code. That relaxed the cell's atoms again at its volume, to 0.003 eV/Å, and found its force constants by perturbation theory, at 300 eV and Γ. They were interpolated to 4×4×4 wavevectors, with the long-ranged forces of the Born charges. A mode's diffusivity sums its couplings to the others by the heat flux, and we gave that sum's delta function a Gaussian's standard deviation of 0.52 meV, which is four spacings of the lower half of the modes. The modes have Bose–Einstein statistics, and the structure is frozen at every temperature. Anharmonicity, the long free paths of sound waves, any electrons' heat and a film's interfaces are left out.", "known_error": "It usually reads low, and it failed its check on changes. For about 35 chalcogenide glasses and films at room temperature, it gave a median of about 0.75 of the measured value, and 0.6 to 1.15 for eight in ten. Most bulk selenides read about 0.7, as did Ge₂Sb₂Te₅, the best-measured film, while one laboratory's films and two Te-rich glasses mostly read high. It followed the changes among bulk Ge–Ga–Se glasses, but among like tellurides it did worse than assuming none. Other temperatures are unchecked, and many such glasses soften or crystallise below 600 K.", "cautions": ["Some of these results are doubtful; see the notes after them."], "at_300_k_w_per_m_k": 0.181, "along_x_y_and_z_at_300_k_w_per_m_k": [0.2, 0.159, 0.183], "by_temperature_w_per_m_k": {"100 K": 0.148, "150 K": 0.165, "200 K": 0.173, "250 K": 0.178, "300 K": 0.181, "400 K": 0.184, "500 K": 0.185, "600 K": 0.186}, "notes_on_the_results": {"cautions": ["In this cell, some interpolated modes away from Γ are imaginary, and are left out."]}}, "dielectric_response": {"method": "Perturbation theory in r²SCAN+rVV10 by our DFT code, on one shifted k-point, with the ions' part from the harmonic modes at Γ. One soft mode can dominate that part in a cell.", "known_error": "These weren't checked against measurements, and defect levels in a quenched cell's gap can inflate them. In 99 chalcogenide cells the electronic constant was a median 6% above that of a method in VASP, and the static one 9%.", "electronic_dielectric_constant": 6.64, "static_dielectric_constant": 12.7, "mean_born_charges_e": {"Ge": 2.86, "S": -1.36, "Sb": 2.9}}, "run_times": ["r²SCAN+rVV10 relaxation, perturbation theory with a field and Allen–Feldman sums in our DFT code (100 atoms): 637 s on 16 vCPUs (AMD EPYC)."]}